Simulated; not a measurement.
{"formula": "ScCoBN", "space_group": "P4/nmm", "property": "magnetic ordering temperature, exchange couplings and magnons", "method": {"name": "r²SCAN linear response, with a classical Monte Carlo", "program": "The DFT code and UppASD 6.0.2"}, "notes": ["The spins are turned slightly, with all the electrons free to relax, and the energy is mapped on E = −Σ J e·e over pairs of unit vectors, so a positive J favours parallel spins.", "The model leaves out anisotropy, which can hold a collinear order against a small gain.", "The Curie–Weiss temperature is much rougher than an ordering temperature, and can have the wrong sign where couplings compete.", "A coupling's neighbours are the number of such pairs that an atom of its first site has, on average."], "caution": "Some of these results are doubtful; see the notes after them.", "values": {"curie_temperature_K": null, "mean_field_temperature_K": null, "curie_weiss_temperature_K": 11, "model_keeps_the_order": false, "magnon_bandwidth_meV": null, "mean_spins_with_what_they_induce_μB": {"Co": 0.1}, "chief_couplings": [{"pair": "Co–Co", "distance_Å": 2.34, "neighbours": 4, "J_meV": 0.54}, {"pair": "Co–Co", "distance_Å": 3.3, "neighbours": 4, "J_meV": 0.16}, {"pair": "Co–Co", "distance_Å": 5.23, "neighbours": 8, "J_meV": 0.1}, {"pair": "Co–Co", "distance_Å": 6.61, "neighbours": 4, "J_meV": 0.06}, {"pair": "Co–Co", "distance_Å": 7.01, "neighbours": 4, "J_meV": -0.1}, {"pair": "Co–Co", "distance_Å": 7.98, "neighbours": 8, "J_meV": 0.01}, {"pair": "Co–Co", "distance_Å": 9.35, "neighbours": 4, "J_meV": -0.07}]}, "structure": {"origin_choice": 2, "cell": {"a": 3.305, "c": 7.265}, "sites": [["Sc", "2c", 0.25, 0.25, 0.3419], ["Co", "2a", 0.75, 0.25, 0], ["B", "2c", 0.25, 0.25, 0.8409], ["N", "2c", 0.25, 0.25, 0.6366]], "relaxed_in": "r²SCAN", "starting_structure": "a calculated one from the Alexandria database"}, "ground_state": {"method": "r²SCAN", "program": "dft", "energy_above_hull_meV_per_atom": 75, "magnetic_order": "ferromagnetic", "kind_of_order_is_decided_in_this_method": false}, "notes_on_the_results": {"notes": ["No d or f shell in it has a moment of over 0.25 μB, so the model takes the atoms with the largest moments for its spins. Such moments needn't act as rigid spins, so its temperatures may be far off.", "In this calculation it is a metal.", "All of one atom's couplings add up to: Co +2.85 meV. The model fades them out between 12 and 24 Å, and each sum is of the faded ones, though the chief couplings are given whole.", "Cooled in UppASD, the model ends in a spiral or canted state, 0.12 meV per spin below this order. That gain is 7.9% of the cooled state's energy. In that state the Co–Co pairs at 5.23 Å that are parallel in this order have a mean cosine of +0.61, and the Co–Co pairs at 9.35 Å that are parallel in this order have a mean cosine of −0.10.", "In a classical Monte Carlo (UppASD) the cooled state orders at 5.5 K, against 12 K in mean field. Since that state isn't the collinear order that was calculated, neither of its temperatures is given as a value. Couplings from small turns may not hold so far from the calculated order, so they suggest only that turning some spins would lower it. In one direction its order has next to no stiffness, since its layers or chains are hardly coupled or since couplings cancel, and a lone layer or chain of such spins never quite orders. So the Monte Carlo's figure is only an estimate: the temperature at which the order spreads across the finite sample that was simulated, or across one of its layers. Whether and where the real crystal orders would depend on its anisotropy and on quantum fluctuations, which are left out.", "The response is on a k-mesh of 1,152 points, with a smearing of 0.1 eV.", "A metal's distant couplings converge slowly. In our test on 142 metals of up to 16 atoms, by the force theorem, a k-mesh 1.5 times as fine, with the couplings faded out by 36 Å, changed the mean-field temperature by a median 1%. It changed those stiffnesses and magnon speeds that we would give as values by a median 3%, and one in ten by over 14%, and it reversed the order's stability against small turns in 9 of the metals.", "The remaining notes are on the crystal's structure and ground state.", "The magnetic order is undecided, since the lowest states are too close to rank with confidence. DFT often gives a metal weak moments that the real one lacks, so this one's may not be real."]}, "run_times": {"this_property": ["r²SCAN single point (8 atoms, 192 k-points, spin-polarised, light settings): 9 s on 4 vCPUs (Intel Xeon).", "r²SCAN single point with exchange couplings (8 atoms, 1,152 k-points, spin-polarised): 26 min on 4 vCPUs (Intel Xeon).", "UppASD, classical Heisenberg Monte Carlo temperature scan with the model's ground state (2 spins and 1,466 couplings per cell, supercells of some thousands of spins): 11 min on 2 vCPUs (AMD EPYC).", "Together these used 2.1 vCPU-hours."]}}